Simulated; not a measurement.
{"formula": "V4Rh5", "space_group": "I4/mmm", "property": "Bader charges", "method": {"name": "r²SCAN, with Bader's analysis of the density", "program": "our DFT code", "known_error": "In our tests on over 100 crystals, our DFT code's and VASP's mean charges of an element differed by 0.01 e in the median, and by about 0.3 e at most, in perchlorates, where our DFT code's match a calculation with all the electrons."}, "notes": ["Sites are numbered by element in the order of the structure's list, and are given only where an element's atoms differ by 0.05 e or more.", "A range is over the atoms of one site, which the magnetic order or its distortion makes unlike.", "A Bader charge is not an oxidation state: in a salt it's usually smaller, and in an alloy it also counts how the atoms share the space.", "Our own script averages the atoms' charges, and gives any maximum of the density on a bond between two like atoms of a non-metal or metalloid to those atoms.", "Electrons between the atoms, as in an electride, count as an atom's unless the density has a maximum there.", "The remaining notes are on the crystal's structure and ground state.", "r²SCAN can give a metal moments that are too large, or that the real one lacks, and can choose the wrong order."], "caution": "The crystal's structure or ground state is in some doubt; see the notes after the results.", "structure": {"cell": {"a": 8.038, "c": 3.798}, "sites": [["V", "8i", 0.3209, 0, 0], ["Rh", "2a", 0, 0, 0], ["Rh", "8h", 0.3323, 0.3323, 0]], "relaxed_in": "r²SCAN", "starting_structure": "a calculated one from the Alexandria database"}, "values": {"mean_charges_e": {"V": 0.9, "Rh": -0.72}, "charges_of_unlike_sites_e": {"V": {"from": 0.83, "to": 0.97}, "Rh1": -0.53, "Rh2": -0.77}, "mean_basin_volumes_Å3": {"V": 10.9, "Rh": 15.8}}, "ground_state": {"method": "r²SCAN", "program": "our DFT code", "energy_above_hull_meV_per_atom": 77, "magnetic_order": "antiferromagnetic", "kind_of_order_is_decided_in_this_method": false}, "notes_on_the_results": {"notes": ["The remaining notes are on the crystal's structure and ground state.", "The magnetic order is undecided, since the lowest states are too close to rank with confidence.", "In its magnetic order, a distortion strains the crystal by up to 1.8% and shifts atoms by up to 0.06 Å, which is averaged out in the structure that is given."]}, "run_times": {"this_property": ["Our DFT code, r²SCAN single point with Bader charges (18 atoms, 768 k-points, spin-polarised): 2.6 min on 16 vCPUs (AMD EPYC)."]}}